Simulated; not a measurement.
{"formula": "Nb2MoSb", "space_group": "Ama2", "property": "optical response and colour of a metal", "method": {"name": "r²SCAN", "program": "dft", "known_error": "In our tests on 21 metals, its reflectance near 633 nm missed the measured one by 4 percentage points in the median, but by 19 to 28 in copper, TiN and AuAl₂, and in an earlier test by 38 in VN."}, "notes": ["The spectrum is that of independent particles, without local fields or spin–orbit coupling. The free electrons' damping isn't calculated, but taken as 0.1 eV. The transitions between bands are smeared by 0.1 eV, and their lifetimes, which would smooth peaks and dips, are left out.", "A reflectance is a flat surface's at normal incidence, and the colour is that of its mirror reflection in daylight. They and ε are means over polarisations. The film is free-standing and has that mean ε, and the sunlight is AM1.5G. The sphere is far smaller than the wavelength, and a value for a range is a mean over photon energy.", "The lowest plasmon is taken as the first energy at which ε₁ rises through zero with an ε₂ under 2, or under 5 if that zero is sharp. The strongest peak of energy loss can lie far higher. Over 8 eV ε₁ often grazes zero, so the plasmon can be many eV wide, and another zero could have counted. Its energy hasn't been tested against measurement."], "structure": {"cell": {"a": 5.213, "b": 7.368, "c": 7.358}, "sites": [["Nb", "4a", 0, 0, 0], ["Nb", "4b", 0.25, 0.1238, 0.3758], ["Mo", "4b", 0.25, 0.3748, 0.1248], ["Sb", "4b", 0.25, 0.2483, 0.7497]], "relaxed_in": "r²SCAN", "starting_structure": "a guess, made by putting other elements into another crystal's structure, and relaxing or resizing it with learned potentials"}, "values": {"unscreened_plasma_energy_of_free_electrons_eV": 4.08, "least_unscreened_plasma_energy_over_polarisations_eV": 3.96, "polarisation_of_plasmon_and_onset": "none, as they are those of the mean ε", "lowest_plasmon_eV": 20.73, "interband_onset_eV": null, "reflectance_percent": {"450 nm": 56, "550 nm": 62, "633 nm": 61, "650 nm": 61}, "permittivity_at_633_nm": {"ε1": 5.9, "ε2": 36}, "interband_ε2": {"0.5 eV": 50, "0.75 eV": 37, "1 eV": 37, "1.25 eV": 40, "1.5 eV": 38, "2 eV": 36, "3 eV": 24, "5 eV": 10}, "colour_CIELAB": {"L*": 82, "a*": -2, "b*": 4, "C*": 4}, "sunlight_absorbed_by_an_opaque_piece_percent": 39, "daylight_through_a_10_nm_film_percent": 12, "width_of_hyperbolic_range_eV": 0.0, "absorption_of_a_small_sphere_in_water_um2_per_um3": {"400 to 700 nm": 9.2, "700 to 1350 nm": 3.2}, "mean_interband_ε2_from_800_to_2500_nm": 40}, "ground_state": {"method": "r²SCAN", "program": "dft", "energy_above_hull_meV_per_atom": 14, "magnetic_order": "none"}, "notes_on_the_results": {"notes": ["The free electrons' plasma energy is 4.08 eV (4.0 along a, 4.2 along b and 4.1 along c). The mean ε₁ first rises through zero at 0.72 eV, but with an ε₂ of 43 that is too damped to count as a plasmon. The lowest zero that is sharp, or has little loss, is the plasmon at 20.73 eV.", "The mean ε₂ of the transitions between bands is already over 1 at 0.3 eV, the lowest energy that is looked at, so no onset is given. A clear window, in which it stays under 1 just above the plasmon, is looked for only where the plasmon lies under 5 eV.", "At 633 nm, depending on the polarisation, it reflects 62% along a, 60% along b and 60% along c, a contrast of 2 points.", "The absorption of a small sphere of it in water has no strong, clear peak between 0.5 and 5 eV, but rises to 52 μm² per μm³ by 5 eV. The sphere's plasmon needs ε₁ near −3.5 and a small ε₂.", "From 2.62 eV to 3.08 eV, ε₁ is negative for one polarisation and positive for another, and that is the widest of several such stretches. But to count as hyperbolic it has to be larger in size than ε₂ in both, and no such range is 0.05 eV wide. Within that stretch it comes nearest at 2.77 eV, where ε is −1.6 + 24i along a, 1.7 + 23i along b and 1.1 + 25i along c."]}, "run_times": {"this_property": ["r²SCAN single point with independent-particle optics (8 atoms, 420 k-points, 210-point k-mesh for the optics, 130 bands, k·p interpolation between the k-points): 2.0 min on 4 vCPUs (AMD EPYC)."]}}